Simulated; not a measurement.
{"formula": "Ba2ZnGe2O7", "space_group": "P-42_1m", "property": "point defect", "of": {"defect": "N on O's site", "site": ["O", "2c", 0, 0.5, 0.8421]}, "method": {"name": "DD-RSH-CAM supercell at one k-point, with the atoms held where r²SCAN left them after a search in PBEsol, and corrected for its size", "program": "VASP 6.6.1, with our DFT code for the band gap and the permittivities, and pydefect 0.10.1 for the correction", "known_error": "Four deep acceptors' levels were 0.4 to 1.2 eV deeper than measured."}, "notes": ["Only the nearest neighbours are listed, so longer bonds may be left out.", "The remaining notes are on the crystal's structure and ground state.", "The gap in r²SCAN is typically 20 to 30% too narrow, by our tests."], "caution": "Some of these results are doubtful; see the notes after them.", "values": {"host_band_gap_eV": 7.24, "stable_charges": null, "transition_levels": [{"charges": "+3/+2", "above_valence_band_eV": 1.28, "below_conduction_band_eV": 5.96}, {"charges": "+2/0", "above_valence_band_eV": null, "below_conduction_band_eV": null}, {"charges": "0/-1", "above_valence_band_eV": 3.83, "below_conduction_band_eV": 3.41}]}, "structure": {"cell": {"a": 8.364, "c": 5.574}, "sites": [["Ba", "4e", 0.1652, 0.6652, 0.4924], ["Zn", "2a", 0, 0, 0], ["Ge", "4e", 0.3587, 0.8587, 0.0387], ["O", "2c", 0, 0.5, 0.8421], ["O", "4e", 0.3614, 0.8614, 0.7295], ["O", "8f", 0.0798, 0.183, 0.8134]], "relaxed_in": "r²SCAN", "starting_structure": "a calculated one from the Materials Project"}, "ground_state": {"method": "r²SCAN", "program": "our DFT code", "energy_above_hull_meV_per_atom": 0, "magnetic_order": "none"}, "notes_on_the_results": {"notes": ["Charges from +3 to −1 were calculated, in a supercell of 48 atoms whose images lie 10.1 Å apart. There, at one mean-value k-point, away from Γ, VASP relaxed 20 defect structures with PBEsol, and then, with r²SCAN, the best at each charge that the defect held. A relaxation stops, often at its first step in the second functional, once it is predicted to gain under 4 meV more in the first or 8 meV in the second, and that gain is counted. One that runs out of steps may have up to 50 meV left. The size correction (after Kumagai and Oba) uses a static permittivity of 7.9 to 9.5 by axis. Of three sites it is on the one that is lowest at a charge of −1, by 0.41 and 0.76 eV in PBEsol. Its other charges were started only there, and on another site its levels may differ.", "VASP then ran DD-RSH-CAM on five of the defect's structures and on the perfect cell, with the atoms held. Those are the states that were stable in r²SCAN or might become so, and the hybrid hasn't tested any other charge. The valence-band top is the perfect cell's highest level, moved by r²SCAN's step from its k-point to the true top, and the gap of 7.2 eV is DD-RSH-CAM's by our DFT code. DD-RSH-CAM's share of exact exchange falls from 100% at short range to 32% at long range, which is the inverse of the crystal's electronic permittivity, and is half way between at 0.4 Å.", "The study in r²SCAN has these doubts. The closed shell at a charge of +1 came out unstable beside a stable open one, from whose structure it wasn't started. So a lower form or spin of it may have been missed, and its energy and levels aren't settled. The hybrid ran only on its structures, so a level beside a charge of +1 isn't settled here either.", "As the Fermi level rises through the gap, the defect's charge seems to go from +3 to +2, then 0, then −1. (+3/+2) lies 1.28 eV above the valence-band top and 5.96 eV below the conduction-band bottom. (+2/0) isn't settled, and came out 2.76 eV above the valence-band top and 4.48 eV below the conduction-band bottom. It takes more than one electron at once (negative U), and there the charge +1 lies 0.77 eV higher. (0/−1) lies 3.83 eV above the valence-band top and 3.41 eV below the conduction-band bottom.", "Counting from the valence-band top, the study from r²SCAN's energies, in HSE06's gap of 5.0 eV, has (+3/+2) at 0.17 eV; (+2/0) at 1.15 eV; (0/−1) at 2.20 eV. That puts (+3/+2) 4.87 eV, (+2/0) 3.89 eV and (0/−1) 2.84 eV below HSE06's conduction-band bottom. Not all of that study's levels are settled.", "At a charge of −1, it has 2 Ge at 1.77 Å, where O had 2 Ge at 1.80 Å. At a charge of 0, with one unpaired electron and 78% of the atoms' spin on one N, it has 2 Ge at 1.85 Å, where O had 2 Ge at 1.80 Å. At a charge of +2, with one unpaired electron and 91% of the atoms' spin on one O and one N, it has 1 O at 1.32 Å and 2 Ge at 1.91 to 1.93 Å, where O had 2 Ge at 1.80 Å, and lies 0.4 Å off the site, and one O atom has moved 1.6 Å towards the defect's site. At a charge of +3, it has 1 O at 1.23 Å and 2 Ge at 1.99 Å, where O had 2 Ge at 1.80 Å, and lies 0.6 Å off the site, and one O atom has moved 1.7 Å towards the defect's site.", "At a charge of +3, DD-RSH-CAM leaves a force of 2.7 eV/Å, net of any in the perfect cell, on an atom, so that state might gain up to some tenths of an eV by relaxing.", "In the study in r²SCAN, the last hole at a charge of +3 is bound hardly more deeply, if at all, than one that traps itself in the perfect crystal, which gains 0.68 eV with its self-interaction avoided. So it may belong or pass to the host, and that charge may not be stable. In our tests on nine oxides of Zn, Cd or main-group metals, DD-RSH-CAM's gap was always wider than the measured one, by 0.7 eV on average. So this gap may be too wide, and levels may lie nearer one edge or both than is given."]}, "run_times": {"this_property": ["Our DFT code, r²SCAN DFPT permittivity and Born charges with their ground state (24 atoms, 24 k-points, further k-points of its own for the field's response): 23 s on 16 vCPUs (AMD EPYC).", "Our DFT code, RPA@r²SCAN dielectric matrix at one q-point with its ground state (24 atoms, 2 k-points, 1,627 empty bands, 150 eV screening cutoff): 56 s on 16 vCPUs (AMD EPYC).", "Our DFT code, DD-RSH-CAM single point (24 atoms, 16 k-points): 95 s on 16 vCPUs (AMD EPYC).", "Our DFT code, r²SCAN single point (24 atoms, 24 k-points): 20 s on 4 vCPUs (AMD EPYC).", "Our DFT code, HSE06 single point (24 atoms, 16 k-points): 74 s on 16 vCPUs (AMD EPYC).", "Our DFT code, r²SCAN single point with band energies (24 atoms, 54 k-points, bands at 4 k-points): 30 s on 4 vCPUs (AMD EPYC).", "Our DFT code, r²SCAN DFPT Γ-point phonons, permittivity and Born charges with their ground state (24 atoms, 24 k-points, further k-points of its own for the field's response): 79 s on 16 vCPUs (AMD EPYC).", "pydefect, finite-size charge corrections, 25 runs: 2 to 3 s each on 4 vCPUs (AMD EPYC), summing to 65 s.", "Its runs, timed or not, include those on the perfect crystal, and the semilocal search for the defect's structures."]}}